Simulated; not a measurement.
{"formula": "La2CoZnC", "space_group": "P4/mmm", "property": "magnetic ground state among collinear orders", "method": {"name": "r²SCAN", "program": "dft", "known_error": "On metals of V to Ni other than oxides and halides in our tests, it told rightly whether a magnet has a net moment or is an antiferromagnet in 82 of 96, made strong magnets' net moments 14% too large on average, and gave moments to 13 of 22 that have no magnetic order. Its competing phases and elements may have used any of our builds. Put on one zero, their energies agreed within 0.13 meV per atom in nine of ten, but about one magnetic run in fifty ended in another state."}, "notes": ["The moments are spins alone, and a site's is that within a sphere whose radius is about 0.4 of its atom's shortest bond.", "r²SCAN puts the magnetic metals Cr, Fe and Co too low in energy beside many of their compounds, so one that has been made can seem unstable, most of all where that element is among its competing phases.", "Plain r²SCAN's moments in the antiferromagnetic metals that we tested were about right where the measured ones are large, but 1 to 2 μB too high where those are about 2 μB or less. Plain r²SCAN also gives moments, small or large, to many metals that have no magnetic order."], "caution": "Some of these results are doubtful; see the notes after them.", "structure": {"cell": {"a": 5.39, "c": 3.647}, "sites": [["La", "2e", 0, 0.5, 0.5], ["Co", "1a", 0, 0, 0], ["Zn", "1c", 0.5, 0.5, 0], ["C", "1b", 0, 0, 0.5]], "relaxed_in": "r²SCAN", "starting_structure": "a calculated one from the Alexandria database"}, "values": {"magnetic_order": "antiferromagnetic", "kind_of_order_is_decided_in_this_method": true, "net_moment_μB_per_formula_unit": 0.0, "site_moments_μB": {"Co": [1.25, -1.25]}, "list_of_orders": [{"order": "the ground state's order (spins opposed in all of the Co–Co pairs at 3.62 Å and 1/4 at 5.38 Å)", "energy_meV_per_magnetic_atom": -70}, {"order": "spins opposed in all of the Co–Co pairs at 3.62 Å and half at 5.38 Å", "energy_meV_per_magnetic_atom": -66}, {"order": "spins opposed in all of the Co–Co pairs at 3.62 Å and none at 5.38 Å", "energy_meV_per_magnetic_atom": -63}, {"order": "spins opposed in all of the Co–Co pairs at 3.62 Å and all at 5.38 Å", "energy_meV_per_magnetic_atom": -50}, {"order": "parallel spins (0.5 μB on Co)", "energy_meV_per_magnetic_atom": 0}]}, "ground_state": {"method": "r²SCAN", "program": "dft", "energy_above_hull_meV_per_atom": 19}, "notes_on_the_results": {"notes": ["By their coarse meshes of k-points, the list's energies can be several meV off.", "Spins are opposed in all of the Co–Co pairs at 3.65 Å. The spins form (102) layers 1.7 Å apart, two up and two down.", "This is the lowest state found from 11 collinear starts. The list's distances and energies, per Co, are from rougher runs with fewer k-points, on the structure relaxed from parallel spins. With the two compared states relaxed and with the full k-points, this state lies 75 meV per Co below parallel spins. The list leaves out further states, from −3.1 up."]}}